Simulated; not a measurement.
{"formula": "K3SrCe2S6", "space_group": "C2/m", "property": "relaxed structure and formation energy", "method": {"name": "r²SCAN+rVV10", "program": "dft", "known_error": "On compounds with a large volume per atom in our tests, it missed measured formation enthalpies by 0.06 eV per atom and volumes by 1.7% on average. Its competing phases and elements may have used any of our builds. Put on one zero, their energies agreed within 0.13 meV per atom in nine of ten, but about one magnetic run in fifty ended in another state."}, "notes": ["A learned potential took the relaxation's first steps, and DFT finished it. No distortion of lower symmetry was looked for, except any that an order of spins or orbitals brings, so the crystal may be unstable against one.", "The hull is built from a list of measured and predicted phases of these elements, in the same method. Most of those were relaxed by a learned potential and then loosely by DFT, which in a few left the potential's cell as it was.", "The states at the Fermi level are averaged over about 0.1 eV.", "A label such as K1 counts that element's sites, in the structure's order.", "The formation energy is relative to bcc K, fcc Sr (ferromagnetic in r²SCAN+rVV10, unlike the real metal; the moments lower that metal by about 8 meV per Sr atom), fcc Ce and orthorhombic S₈.", "Our list of phases has no other structure of this formula, so none was compared.", "r²SCAN leaves the 4f electron of trivalent Ce at the Fermi level, which can make an insulator a metal. A partly filled 4f shell has several states in r²SCAN, and a calculation can end in one that is up to 0.1 eV per atom above the lowest.", "r²SCAN+rVV10 can give a metal moments that are too large, or that the real one lacks, and can choose the wrong order.", "The moment on Ce is the spin alone, without the orbital moment, which opposes the spin and is usually larger."], "caution": "Some of these results are doubtful; see the notes after them.", "values": {"formation_energy_eV_per_atom": -2.072, "energy_above_hull_meV_per_atom": 0, "cohesive_energy_eV_per_atom": 4.73, "band_gap_eV": 0.0, "states_at_fermi_level_per_eV_per_atom": 0.9, "unenhanced_sommerfeld_coefficient_mJ_per_K2_per_mol_of_atoms": 2.11, "density_g_per_cm3": 3.38, "volume_Å3_per_atom": 27.71, "magnetic_order": "antiferromagnetic", "kind_of_order_is_decided_in_this_method": false, "net_moment_μB_per_formula_unit": 0.0, "dimensions_of_bonding": 3, "is_polar": false, "nearest_neighbours_Å": {"Ce–S": 2.8, "Sr–S": 2.97, "K–S": 3.12}, "neighbours": {"K1": "6 S (2 at 3.12 and 4 at 3.27 Å) [KS₆ octahedron, angles 80 to 100°]", "K2": "6 S (2 at 3.15, 2 at 3.23 and 2 at 3.27 Å) [KS₆ octahedron, angles 79 to 101°]", "Sr": "6 S (2 at 2.97 and 4 at 2.98 Å) [SrS₆ octahedron, angles 84 to 96°]", "Ce": "6 S (2 at 2.80 and 4 at 2.81 Å) [CeS₆ octahedron, angles 83 to 94°]", "S1": "2 Ce at 2.81 Å, 1 Sr at 2.97 Å and 3 K (1 at 3.12 and 2 at 3.23 Å)", "S2": "2 Ce at 2.80 and 2.81 Å, 1 Sr at 2.98 Å and 3 K (1 at 3.15 and 2 at 3.27 Å)"}, "lowest_mixture_of_other_formulas": [{"formula": "K4SrCe3S8", "space_group": "R-3m", "share_of_atoms": 0.667, "formation_energy_eV_per_atom": -2.089, "structure_is_from": "Alexandria"}, {"formula": "K2CeS3", "space_group": "C2/m", "share_of_atoms": 0.25, "formation_energy_eV_per_atom": -1.848, "structure_is_from": "Alexandria"}, {"formula": "SrS", "space_group": "Fm-3m", "share_of_atoms": 0.083, "formation_energy_eV_per_atom": -2.489, "structure_is_from": "the Materials Project"}], "energy_above_that_mixture_meV_per_atom": -10}, "structure": {"cell": {"a": 7.283, "b": 12.611, "c": 7.639, "beta": 108.6}, "sites": [["K", "2a", 0, 0, 0], ["K", "4g", 0, 0.3378, 0], ["Sr", "2d", 0, 0.5, 0.5], ["Ce", "4h", 0, 0.1673, 0.5], ["S", "4i", 0.2178, 0, 0.7084], ["S", "8j", 0.2458, 0.3238, 0.709]], "relaxed_in": "r²SCAN+rVV10", "before_relaxation": {"source": "a calculated one from the Alexandria database", "space_group": "C2/m", "cell": {"a": 7.336, "b": 12.709, "c": 7.742, "beta": 108.47}, "sites": [["K", "2a", 0, 0, 0], ["K", "4g", 0, 0.337, 0], ["Sr", "2d", 0, 0.5, 0.5], ["Ce", "4h", 0, 0.167, 0.5], ["S", "4i", 0.2158, 0, 0.7059], ["S", "8j", 0.2456, 0.3234, 0.7057]]}}, "notes_on_the_results": {"notes": ["Through its 6 S, Sr shares edges with 6 Ce. Through its 6 S, Ce shares edges with 3 Sr and 3 Ce. That count leaves out K.", "The relaxed crystal is itself among the listed phases, one from Alexandria.", "The magnetic order is undecided, since the states that were compared may fill their orbitals differently.", "Any gap is under 0.05 eV. Its Fermi level lies less than 0.1 eV above a gap of about 1.3 eV, with 2 electrons between them for every 24 atoms, and less than 0.1 eV below a gap of about 0.6 eV, with 2 holes between them for every 24 atoms."]}, "run_times": {"relaxation_and_ground_state": ["The learned potential PET-MAD, first guess at the structure, which DFT may not use (12 atoms): 15 s on 4 vCPUs (AMD EPYC).", "r²SCAN+rVV10 single point (12 atoms, 30 k-points, spin-polarised): 29 s on 4 vCPUs (Intel Xeon).", "r²SCAN+rVV10 single point, 17 runs: from 6 s (12 atoms, 160 k-points, light settings) to 3.3 min (24 atoms, 144 k-points, spin-polarised) on 16 vCPUs, summing to 9.9 min.", "r²SCAN+rVV10 relaxation (12 atoms, 5×5×5 k-mesh, spin-polarised, 4 steps): 17 s on 16 vCPUs (AMD EPYC).", "r²SCAN+rVV10 single point with band energies (24 atoms, 144 k-points, bands at 229 k-points, spin-polarised): 92 s on 16 vCPUs (AMD EPYC).", "Together these used 3.2 vCPU-hours."]}}